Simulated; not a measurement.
{"formula": "MnGe2Te2F2", "space_group": "P-4m2", "property": "Bader charges", "method": {"name": "r²SCAN, with Bader's analysis of the density", "program": "our DFT code", "known_error": "In our tests on over 100 crystals, our DFT code's and VASP's mean charges of an element differed by 0.01 e in the median, and by about 0.3 e at most, in perchlorates, where our DFT code's match a calculation with all the electrons."}, "notes": ["A Bader charge is not an oxidation state: in a salt it's usually smaller, and in an alloy it also counts how the atoms share the space.", "Our own script averages the atoms' charges, and gives any maximum of the density on a bond between two like atoms of a non-metal or metalloid to those atoms.", "The values leave out spin–orbit coupling.", "The remaining notes are on the crystal's structure and ground state.", "r²SCAN can choose the wrong magnetic order, or give one to a crystal that really has none."], "caution": "The crystal's structure or ground state is in some doubt; see the notes after the results.", "structure": {"cell": {"a": 3.936, "c": 9.434}, "sites": [["Mn", "1a", 0, 0, 0], ["Ge", "2g", 0, 0.5, 0.3561], ["Te", "2g", 0, 0.5, 0.8032], ["F", "1c", 0.5, 0.5, 0.5], ["F", "1d", 0, 0, 0.5]], "relaxed_in": "r²SCAN", "starting_structure": "a calculated one from the Open Quantum Materials Database"}, "values": {"mean_charges_e": {"Mn": 0.92, "Ge": 1.11, "Te": -0.79, "F": -0.78}, "mean_basin_volumes_Å3": {"Mn": 16.3, "Ge": 16.6, "Te": 35.9, "F": 12.4}}, "ground_state": {"method": "r²SCAN", "program": "our DFT code", "energy_above_hull_meV_per_atom": 435, "magnetic_order": "antiferromagnetic"}, "notes_on_the_results": {"notes": ["The remaining notes are on the crystal's structure and ground state.", "Without a U, the gap in r²SCAN of a compound with moments on an open d shell can be several times too narrow."]}, "run_times": {"this_property": ["Our DFT code, r²SCAN single point with Bader charges (14 atoms, 147 k-points, spin-polarised): 81 s on 4 vCPUs (AMD EPYC)."]}}